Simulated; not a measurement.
{"formula": "CaMn2Si4O12", "space_group": "P1", "property": "electric field gradients and quadrupole couplings", "method": {"name": "r²SCAN+U (U = 1.7 eV on Mn)", "program": "dft", "known_error": "In our tests on 74 crystals, none a known magnet or with a U, 83 quadrupole couplings lay typically 10% from the measured ones, but small ones can be far off, and in four salts with nearly degenerate d orbitals Fe's Mössbauer splittings were mostly 1.6 to 3 times too large."}, "notes": ["The gradients are for atoms at rest. Vzz is the tensor's principal value of largest size. A coupling is the size of eQVzz/h, for the isotope's tabulated quadrupole moment Q (Stone, IAEA, INDC(NDS)-0833, 2021). A site's number counts its element's sites in the structure's order.", "The gradients are those of the magnetic state, whose order, uneven filling of the orbitals or slight distortion can give a site a gradient or an asymmetry that the structure's symmetry forbids. Where it makes a site's atoms differ, the largest is given. An NQR line leaves out the hyperfine field of that order, which would split it.", "The remaining notes are on the crystal's structure and ground state.", "In our tests on oxides, the gap in r²SCAN with a U missed measured ones by 0.5 eV on average, and was about as often too wide as too narrow.", "r²SCAN+U can choose the wrong magnetic order, or give one to a crystal that really has none.", "With a U, an order of the d orbitals can distort a crystal far more than it really does."], "caution": "Some of these results are doubtful; see the notes after them.", "values": {"sites": {"Ca1": {"Vzz_1e21_V_per_m2": 5.2, "asymmetry": 0.62, "isotope": "43Ca", "quadrupole_coupling_size_MHz": 5.13, "highest_NQR_line_MHz": 1.06}, "Ca2": {"Vzz_1e21_V_per_m2": 5.25, "asymmetry": 0.66, "isotope": "43Ca", "quadrupole_coupling_size_MHz": 5.18, "highest_NQR_line_MHz": 1.06}, "Mn1": {"Vzz_1e21_V_per_m2": 6.72, "asymmetry": 0.89, "Vzz_axis": "at 14° to its shortest bond (to O)", "isotope": "55Mn", "quadrupole_coupling_size_MHz": 53.7, "highest_NQR_line_MHz": 14.4}, "Mn2": {"Vzz_1e21_V_per_m2": -7.45, "asymmetry": 0.62, "Vzz_axis": "towards a neighbouring O", "isotope": "55Mn", "quadrupole_coupling_size_MHz": 59.4, "highest_NQR_line_MHz": 16.7}, "Mn3": {"Vzz_1e21_V_per_m2": -6.64, "asymmetry": 0.81, "Vzz_axis": "towards a neighbouring O", "isotope": "55Mn", "quadrupole_coupling_size_MHz": 52.9, "highest_NQR_line_MHz": 14.4}, "Mn4": {"Vzz_1e21_V_per_m2": -7.09, "asymmetry": 0.44, "Vzz_axis": "towards a neighbouring O", "isotope": "55Mn", "quadrupole_coupling_size_MHz": 56.6, "highest_NQR_line_MHz": 16.4}, "Si1": {"Vzz_1e21_V_per_m2": -4.36, "asymmetry": 0.28}, "Si2": {"Vzz_1e21_V_per_m2": -4.25, "asymmetry": 0.28}, "Si3": {"Vzz_1e21_V_per_m2": -3.97, "asymmetry": 0.45}, "Si4": {"Vzz_1e21_V_per_m2": -3.9, "asymmetry": 0.46}, "Si5": {"Vzz_1e21_V_per_m2": -3.03, "asymmetry": 0.35}, "Si6": {"Vzz_1e21_V_per_m2": -3.24, "asymmetry": 0.37}, "Si7": {"Vzz_1e21_V_per_m2": -2.32, "asymmetry": 0.99}, "Si8": {"Vzz_1e21_V_per_m2": -2.39, "asymmetry": 0.96}, "O1": {"Vzz_1e21_V_per_m2": 8.54, "asymmetry": 0.57, "isotope": "17O", "quadrupole_coupling_size_MHz": 5.29, "highest_NQR_line_MHz": 1.5}, "O2": {"Vzz_1e21_V_per_m2": 8.54, "asymmetry": 0.57, "isotope": "17O", "quadrupole_coupling_size_MHz": 5.29, "highest_NQR_line_MHz": 1.5}, "O3": {"Vzz_1e21_V_per_m2": 8.74, "asymmetry": 0.26, "isotope": "17O", "quadrupole_coupling_size_MHz": 5.41, "highest_NQR_line_MHz": 1.6}, "O4": {"Vzz_1e21_V_per_m2": 8.71, "asymmetry": 0.26, "isotope": "17O", "quadrupole_coupling_size_MHz": 5.39, "highest_NQR_line_MHz": 1.6}, "O5": {"Vzz_1e21_V_per_m2": 6.09, "asymmetry": 0.03, "isotope": "17O", "quadrupole_coupling_size_MHz": 3.77, "highest_NQR_line_MHz": 1.13}, "O6": {"Vzz_1e21_V_per_m2": 6.03, "asymmetry": 0.03, "isotope": "17O", "quadrupole_coupling_size_MHz": 3.73, "highest_NQR_line_MHz": 1.12}, "O7": {"Vzz_1e21_V_per_m2": 5.76, "asymmetry": 0.43, "isotope": "17O", "quadrupole_coupling_size_MHz": 3.57, "highest_NQR_line_MHz": 1.03}, "O8": {"Vzz_1e21_V_per_m2": 6.02, "asymmetry": 0.42, "isotope": "17O", "quadrupole_coupling_size_MHz": 3.73, "highest_NQR_line_MHz": 1.08}, "O9": {"Vzz_1e21_V_per_m2": 8.35, "asymmetry": 0.54, "isotope": "17O", "quadrupole_coupling_size_MHz": 5.17, "highest_NQR_line_MHz": 1.47}, "O10": {"Vzz_1e21_V_per_m2": 8.41, "asymmetry": 0.52, "isotope": "17O", "quadrupole_coupling_size_MHz": 5.2, "highest_NQR_line_MHz": 1.49}, "O11": {"Vzz_1e21_V_per_m2": 8.75, "asymmetry": 0.32, "isotope": "17O", "quadrupole_coupling_size_MHz": 5.42, "highest_NQR_line_MHz": 1.59}, "O12": {"Vzz_1e21_V_per_m2": 8.79, "asymmetry": 0.31, "isotope": "17O", "quadrupole_coupling_size_MHz": 5.44, "highest_NQR_line_MHz": 1.6}, "O13": {"Vzz_1e21_V_per_m2": -7.02, "asymmetry": 0.79, "isotope": "17O", "quadrupole_coupling_size_MHz": 4.34, "highest_NQR_line_MHz": 1.19}, "O14": {"Vzz_1e21_V_per_m2": -6.98, "asymmetry": 0.74, "isotope": "17O", "quadrupole_coupling_size_MHz": 4.32, "highest_NQR_line_MHz": 1.19}, "O15": {"Vzz_1e21_V_per_m2": 7.59, "asymmetry": 0.42, "isotope": "17O", "quadrupole_coupling_size_MHz": 4.7, "highest_NQR_line_MHz": 1.36}, "O16": {"Vzz_1e21_V_per_m2": 7.21, "asymmetry": 0.45, "isotope": "17O", "quadrupole_coupling_size_MHz": 4.46, "highest_NQR_line_MHz": 1.29}, "O17": {"Vzz_1e21_V_per_m2": -5.01, "asymmetry": 0.96, "isotope": "17O", "quadrupole_coupling_size_MHz": 3.1, "highest_NQR_line_MHz": 0.826}, "O18": {"Vzz_1e21_V_per_m2": 5.16, "asymmetry": 0.9, "isotope": "17O", "quadrupole_coupling_size_MHz": 3.2, "highest_NQR_line_MHz": 0.859}, "O19": {"Vzz_1e21_V_per_m2": -7.55, "asymmetry": 0.45, "isotope": "17O", "quadrupole_coupling_size_MHz": 4.67, "highest_NQR_line_MHz": 1.35}, "O20": {"Vzz_1e21_V_per_m2": -7.57, "asymmetry": 0.43, "isotope": "17O", "quadrupole_coupling_size_MHz": 4.69, "highest_NQR_line_MHz": 1.36}, "O21": {"Vzz_1e21_V_per_m2": 7.6, "asymmetry": 0.16, "isotope": "17O", "quadrupole_coupling_size_MHz": 4.71, "highest_NQR_line_MHz": 1.4}, "O22": {"Vzz_1e21_V_per_m2": 7.85, "asymmetry": 0.18, "isotope": "17O", "quadrupole_coupling_size_MHz": 4.86, "highest_NQR_line_MHz": 1.45}, "O23": {"Vzz_1e21_V_per_m2": 6.28, "asymmetry": 0.7, "isotope": "17O", "quadrupole_coupling_size_MHz": 3.88, "highest_NQR_line_MHz": 1.08}, "O24": {"Vzz_1e21_V_per_m2": 6.08, "asymmetry": 0.73, "isotope": "17O", "quadrupole_coupling_size_MHz": 3.77, "highest_NQR_line_MHz": 1.04}}}, "structure": {"cell": {"a": 6.763, "b": 7.333, "c": 9.179, "alpha": 102.04, "beta": 101.83, "gamma": 95.33}, "sites": [["Ca", "1a", 0, 0, 0], ["Ca", "1a", 0.002, 0.4996, 0.4997], ["Mn", "1a", 0.5767, 0.2062, 0.7963], ["Mn", "1a", 0.5775, 0.7065, 0.2982], ["Mn", "1a", 0.7794, 0.3522, 0.1401], ["Mn", "1a", 0.7804, 0.8522, 0.6395], ["Si", "1a", 0.0735, 0.737, 0.2396], ["Si", "1a", 0.0749, 0.2375, 0.7405], ["Si", "1a", 0.3101, 0.3167, 0.2074], ["Si", "1a", 0.3111, 0.8163, 0.7081], ["Si", "1a", 0.4882, 0.9674, 0.0495], ["Si", "1a", 0.4885, 0.4673, 0.5479], ["Si", "1a", 0.8925, 0.5745, 0.8908], ["Si", "1a", 0.8939, 0.075, 0.3923], ["O", "1a", 0.0184, 0.9544, 0.2806], ["O", "1a", 0.0201, 0.4551, 0.7808], ["O", "1a", 0.0443, 0.6987, 0.0522], ["O", "1a", 0.0473, 0.1983, 0.5532], ["O", "1a", 0.0793, 0.3118, 0.1182], ["O", "1a", 0.0804, 0.811, 0.619], ["O", "1a", 0.292, 0.7185, 0.3291], ["O", "1a", 0.2939, 0.2191, 0.8299], ["O", "1a", 0.3213, 0.3564, 0.3919], ["O", "1a", 0.3232, 0.8557, 0.8926], ["O", "1a", 0.3528, 0.0969, 0.1467], ["O", "1a", 0.355, 0.597, 0.6468], ["O", "1a", 0.4943, 0.9548, 0.6796], ["O", "1a", 0.4947, 0.4539, 0.1796], ["O", "1a", 0.5986, 0.8266, 0.137], ["O", "1a", 0.6016, 0.3273, 0.6342], ["O", "1a", 0.6584, 0.6105, 0.501], ["O", "1a", 0.6598, 0.1097, 0.0039], ["O", "1a", 0.7305, 0.4328, 0.9403], ["O", "1a", 0.7325, 0.9331, 0.4427], ["O", "1a", 0.8039, 0.2385, 0.3166], ["O", "1a", 0.8036, 0.7386, 0.8144], ["O", "1a", 0.8913, 0.5957, 0.2711], ["O", "1a", 0.8919, 0.097, 0.7719]], "relaxed_in": "r²SCAN+U (U = 1.7 eV on Mn)", "starting_structure": "a calculated one from the Alexandria database"}, "ground_state": {"method": "r²SCAN+U", "program": "dft", "energy_above_hull_meV_per_atom": 51, "magnetic_order": "antiferromagnetic"}, "notes_on_the_results": {"notes": ["By Löwdin's projections, Mn1's d orbitals hold 4.96 electrons, and dxy + dx²−y² − (dxz + dyz)/2 − dz² is +0.41, with z along the axis of Vzz; Mn2's d orbitals hold 4.96 electrons, and dxy + dx²−y² − (dxz + dyz)/2 − dz² is −0.43, with z along the axis of Vzz; Mn4's d orbitals hold 4.96 electrons, and dxy + dx²−y² − (dxz + dyz)/2 − dz² is −0.46, with z along the axis of Vzz. These counts move charge from anions to cations, so they compare only between sites with like neighbours, and to about 0.03 electron. A positive imbalance makes Vzz more positive, but uneven p orbitals, which aren't counted, often outweigh it.", "Where the asymmetry is near 1, Vzz's sign and axis say little.", "The remaining notes are on the crystal's structure and ground state.", "The crystal's relaxation began in space group C2 with 19 atoms in the primitive cell, and didn't keep that symmetry.", "The electrons with a U may settle in several states, and this is the lowest that a search found in this cell."]}, "run_times": {"this_property": ["r²SCAN+U single point with electric field gradients (76 atoms, 64 k-points, spin-polarised): 16 min on 16 vCPUs (AMD EPYC).", "r²SCAN+U single point (76 atoms, 64 k-points, spin-polarised): 7.0 min on 32 vCPUs (AMD EPYC).", "Together these used 7.9 vCPU-hours."]}}